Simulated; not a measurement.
{"what": "The least recoil energy that knocks GeH₂ off a surface, as in sputtering and in the ion step of plasma atomic layer etching", "surface": "Si₀.₅Ge₀.₅(100)-(2×1), with one H on each dimer atom, then modified (added HCl: 1 in the cell, or 0.8 per nm²)", "kick": "It's given to the group GeH₂, led by its Ge, along the outward normal.", "series": "Other records change the material, its ending, the modifier, its coverage, the kicked atoms or the angle.", "method": "Born–Oppenheimer molecular dynamics in plane-wave PAW DFT, with r²SCAN in VASP, a cutoff of 400 eV and no dipole correction. It has a shifted 2×2 mesh, Gaussian smearing of 0.08 eV, whose free energy it follows, and the PAW files Cl, Ge, H and Si.", "search": "The kicked atoms are given one common velocity, and the rest start still, at 0 K. Velocity Verlet moves them on VASP's forces, with no thermostat and a time step that keeps each move under about 0.1 Å. As bonds stretch, the electrons are solved again from spin-polarised starts, and a lower state is taken. A trial near the threshold then goes back to about where that state became the lower. The energy that it still gains is added to the outward motion of the kicked atoms and their ligands. A trial ends once the leading atom has turned back, or has come clear, with whatever it carries, by 2.5 Å more than the covalent radii's sum and at least 4 Å, or by 0.8 Å less once it's over the whole slab and pulled by under 0.2 eV/Å. One that does neither in 1.6 ps or 700 steps, or that nears the slab's next image, counts as not leaving. One that is clear counts as leaving if it has energy to spare. That is its kinetic energy along the normal, less the binding that remains and the numerical drift of the total energy, of which a hot molecule, or one with atoms that weren't kicked, is charged only its rise's share. The binding comes from the slab and the fragment calculated apart, each neutral and as it stands. Kicks are tried until one that takes it off and one that doesn't lie within 6%. That assumes that a stronger kick never does less, which can fail where the atom runs into others or can take them with it. Where that seemed likely, a weaker kick was tried too.", "limits": "This is one site and one direction, and counts only the first flight. What leaves is taken to be neutral, and the electrons stay in their lowest state that was found. Their total spin is free to change, which a real flight may be too quick for, and would then cost more. There are no vibrations, which would spread the threshold, and no spin–orbit coupling, which would lower it for a heavy open-shell atom. It isn't the ion energy at which sputtering begins, since an ion passes on only part of its energy, and that has to be turned outwards.", "check_against_measurements": "Three thresholds in r²SCAN were checked against electron-beam damage. A threshold's largest part is the energy to free an atom, which was checked by 24 elements' cohesive energies, without zero-point or spin–orbit terms. In r²SCAN those are a mean of 0.36 eV (6%) off, and the differences between elements 0.51 eV (25%), of which 94% have the right sign. The three thresholds meet the marks that were set beforehand, and those differences miss theirs, of 20%. Neither check has a surface of this sort, so it's unchecked.", "slab": "ClGe₂₈H₂₅Si₂₈, over 122 Å². The slab was cut from the bulk crystal, with 7 atomic layers and an H-capped back. The lowest 2 layers and their H are held. Of the surface before its modification: The alloy is one random arrangement, with each layer half Ge and every dimer Si–Ge, whereas Ge gathers at a real face. The modified layer is the lowest, in r²SCAN+rVV10 in our DFT code, of those that learned potentials proposed after 4,353 trial structures. A plasma leaves a layer that is less ordered, and often thicker. Its lattice is r²SCAN+rVV10's, from our DFT code. Its free atoms were relaxed in r²SCAN in VASP, to a largest force of 0.03 eV/Å.", "threshold_in_r²SCAN": {"eV": 5.28, "between_eV": [5.135, 5.417], "found": "as the middle of those two kicks, to within 2.7%", "the_Ge_leaves_just_above_it_as": "GeH₂", "ratio_to_the_frozen_removal_energy": 1.21}, "the_kicked_atoms": {"about": "In r²SCAN, before the kick. Bonds are judged by distance, up to 1.25 times the covalent radii's sum, but none is counted between a compound's cations, and only one for an H on a non-metal. Bader's charges scatter by about 0.1 e between like atoms, and divide a bond between the host's own atoms unreliably.", "kicked_mass_Da": 74.6, "depth_of_the_Ge_under_the_highest_atom_Å": 1.76, "bonds_to_the_rest_Å": {"Ge–Si": [2.39], "Ge–Ge": [2.43]}, "bonds_within_the_group_Å": {"Ge–H": [1.54, 1.54]}, "Bader_charges_e": {"the_kicked_Ge": 0.47, "the_whole_group": -0.08, "mean_of_the_atoms_that_hold_it": {"Ge": -0.12, "Si": 0.19}}, "the_slab's_gap_on_these_k_points_eV": 1.75}, "frozen_removal_energy": {"about": "The energy to take the kicked atoms far away with every atom frozen, theirs and the slab's, as single points on the r²SCAN structure. The slab and the free atoms are each neutral, and each the lowest that a few starting spins led to. The other methods start from r²SCAN's electronic states, and only rVV10 has long-range dispersion. Nothing relaxes, so it's more than a desorption energy.", "eV": {"r²SCAN": 4.35, "r²SCAN+rVV10": 4.55, "PBEsol": 4.35, "RPBE": 3.51, "HSE06": 4.34}, "the_methods": "agree that it costs energy", "spread_eV": 1.05, "spread_%_of_r²SCAN's": 24.0, "moments_in_r²SCAN_μB": {"free GeH₂": 0, "the slab that is left": 0.0}}, "trials_in_r²SCAN": [{"kick_eV": 5.135, "outcome": "the Ge turned back", "after_fs": 232, "steps_calculated": 116, "highest_rise_of_the_group's_centre_Å": 2.28, "drift_of_the_total_energy_%_of_the_kick": -0.8}, {"kick_eV": 5.417, "outcome": "GeH₂ leaves", "after_fs": 211, "steps_calculated": 103, "highest_rise_of_the_group's_centre_Å": 2.89, "kinetic_energy_along_the_normal_eV": 0.1, "binding_that_remains_eV": 0.09, "spare_eV": 0.03, "drift_of_the_total_energy_%_of_the_kick": -0.3}, {"kick_eV": 5.715, "outcome": "GeH₂ leaves", "after_fs": 205, "steps_calculated": 98, "highest_rise_of_the_group's_centre_Å": 3.42, "kinetic_energy_along_the_normal_eV": 0.37, "binding_that_remains_eV": 0.05, "spare_eV": 0.31, "gained_by_changes_of_spin_state_eV": 0.01, "drift_of_the_total_energy_%_of_the_kick": 0.2}, {"kick_eV": 6.391, "outcome": "GeH₂ leaves", "after_fs": 184, "steps_calculated": 105, "highest_rise_of_the_group's_centre_Å": 4.06, "kinetic_energy_along_the_normal_eV": 1.12, "binding_that_remains_eV": 0.02, "spare_eV": 1.07, "gained_by_changes_of_spin_state_eV": 0.02, "drift_of_the_total_energy_%_of_the_kick": 0.4}], "the_slowest_flight_that_left": {"about": "In r²SCAN, after the kick of 5.417 eV. The rise, the kinetic energy and the pull are along the normal, for the centre of mass of the kicked atoms with any ligands that hung on them, less any that have broken away. Their moment is that within the PAW spheres, which hold only part of it.", "columns": ["fs", "rise_Å", "kinetic_energy_eV", "the_cell's_potential_energy_eV", "pull_back_eV_per_Å", "moment_μB"], "rows": [[13.99, 0.51, 4.65, 0.73, 2.6, 0.0], [31.59, 1.06, 2.98, 2.15, 3.22, 0.0], [51.39, 1.53, 1.52, 3.38, 2.91, 0.0], [82.85, 2.0, 0.5, 4.14, 1.16, 0.0], [142.75, 2.51, 0.17, 4.52, 0.48, 0.0]], "hardest_pull_eV_per_Å": 3.22, "at_a_rise_of_Å": 1.06, "as_GeH₂_comes_clear": {"angle_from_the_normal_deg": 7, "kinetic_energy_of_its_sideways_motion_eV": 0.0, "kinetic_energy_of_its_rotation_and_vibration_eV": 0.02, "kinetic_energy_of_the_slab_eV": 0.73, "largest_move_of_an_atom_of_the_slab_Å": 0.55}}, "tests_of_the_method": {"The frozen removal energy in r²SCAN on a Γ-centred 3×3 mesh": {"eV": 4.35, "difference_eV": 0.0, "difference_%": -0.1}}, "structure": {"about": "In Å, with atoms counted from 0.", "cell": [[11.067, 0.0, 0.0], [0.0, 11.067, 0.0], [0.0, 0.0, 25.0]], "symbols": ["Si", "Si", "Ge", "Si", "Ge", "Si", "Ge", "Ge", "Ge", "Si", "Ge", "Si", "Si", "Si", "Ge", "Ge", "H", "H", "H", "H", "H", "H", "H", "H", "H", "H", "H", "H", "H", "H", "H", "H", "Si", "Ge", "Ge", "Si", "Ge", "Si", "Si", "Ge", "Si", "Ge", "Si", "Ge", "Si", "Ge", "Ge", "Si", "Ge", "Si", "Si", "Ge", "Si", "Ge", "Ge", "Si", "Ge", "Si", "Si", "Ge", "Ge", "Ge", "Si", "Si", "Si", "Ge", "Si", "Ge", "Si", "Ge", "Si", "Ge", "H", "H", "H", "H", "H", "H", "H", "H", "H", "Cl"], "positions": [[8.3, 5.533, 2.959], [0.0, 8.3, 2.959], [8.3, 0.0, 2.959], [0.0, 2.767, 2.959], [2.767, 5.533, 2.959], [5.533, 8.3, 2.959], [2.767, 0.0, 2.959], [5.533, 2.767, 2.959], [9.683, 4.15, 4.343], [1.383, 6.917, 4.343], [9.683, 9.683, 4.343], [1.383, 1.383, 4.343], [4.15, 4.15, 4.343], [6.917, 6.917, 4.343], [4.15, 9.683, 4.343], [6.917, 1.383, 4.343], [7.483, 4.721, 2.046], [9.133, 6.326, 2.044], [0.831, 9.102, 2.049], [10.237, 7.505, 2.044], [7.467, 10.225, 2.018], [9.121, 0.841, 2.006], [10.257, 1.954, 2.036], [0.807, 3.582, 2.037], [3.584, 6.371, 2.0], [1.93, 4.685, 2.029], [6.342, 9.119, 2.042], [4.724, 7.488, 2.036], [1.928, 10.234, 2.017], [3.598, 0.842, 2.015], [6.372, 3.599, 2.017], [4.704, 1.916, 2.021], [0.049, 5.528, 5.706], [2.756, 8.276, 5.75], [11.066, 0.046, 5.767], [2.729, 2.79, 5.673], [5.533, 5.533, 5.726], [8.28, 8.291, 5.688], [5.533, 11.051, 5.723], [8.333, 2.741, 5.789], [1.367, 4.123, 7.098], [4.159, 6.912, 7.234], [1.401, 9.706, 7.07], [4.09, 1.361, 7.037], [6.937, 4.165, 7.069], [9.698, 6.926, 7.041], [6.914, 9.662, 7.132], [9.718, 1.405, 7.236], [2.709, 5.463, 8.6], [5.57, 8.313, 8.615], [2.724, 11.023, 8.441], [5.525, 2.778, 8.378], [8.282, 5.55, 8.373], [11.098, 8.372, 8.45], [8.315, 11.05, 8.609], [0.045, 2.795, 8.56], [4.218, 4.081, 9.966], [6.991, 6.844, 9.855], [4.121, 9.733, 9.853], [6.833, 1.44, 9.938], [9.635, 4.244, 9.867], [1.317, 6.954, 9.962], [9.736, 9.644, 9.938], [1.418, 1.331, 9.849], [6.068, 5.081, 11.126], [8.79, 7.791, 11.148], [4.993, 0.454, 11.11], [7.778, 3.325, 11.177], [10.524, 6.056, 11.167], [2.907, 8.245, 11.277], [-0.081, 11.179, 11.197], [3.247, 2.183, 11.17], [5.735, 5.488, 12.52], [8.357, 8.151, 12.585], [8.182, 2.979, 12.627], [3.932, 7.247, 11.856], [0.635, 10.537, 12.33], [2.855, 2.503, 12.627], [2.237, 8.964, 12.457], [10.855, 5.651, 12.563], [-1.039, 12.166, 11.776], [5.509, -0.133, 13.039]], "held_atoms": [0, 1, 2, 3, 4, 5, 6, 7, 8, 9, 10, 11, 12, 13, 14, 15, 16, 17, 18, 19, 20, 21, 22, 23, 24, 25, 26, 27, 28, 29, 30, 31], "kicked_atoms": [69, 75, 78], "direction_of_the_kick": [0, 0, 1], "moves_of_over_0.2_Å_by_the_end_of_the_trial_at_5.417_eV": {"Ge 61": [0.34, 0.31, 0.3], "Si 68": [0.14, 0.22, 0.06], "Ge 69": [-0.12, 0.06, 2.89], "H 75": [-0.26, 0.48, 3.5], "H 76": [0.17, -0.25, -0.08], "H 78": [0.36, 0.73, 2.44], "H 80": [0.08, -0.23, 0.41], "Cl 81": [0.16, 0.45, 0.12]}}, "run_times": ["r²SCAN relaxation in VASP (82 atoms): 365 s on 32 vCPUs (AMD EPYC).", "single point in VASP (r²SCAN), 7 runs (79 to 82 atoms): 105 to 597 s each on 32 vCPUs (AMD EPYC, Intel Xeon).", "single points of a free atom or molecule in VASP, in several spin states (r²SCAN), 4 runs (3 atoms): 44 to 120 s each on 16 vCPUs (AMD EPYC, Intel Xeon).", "a leg of a r²SCAN trajectory in VASP, 6 runs (82 atoms): 783 to 4,572 s each on 32 vCPUs (AMD EPYC).", "single points in VASP (r²SCAN, r²SCAN+rVV10, PBEsol, RPBE), 2 runs (79 to 82 atoms): 106 to 388 s each on 32 vCPUs (AMD EPYC).", "single points of a free atom or molecule in VASP, in several spin states (r²SCAN, r²SCAN+rVV10, PBEsol, RPBE) (3 atoms): 102 s on 16 vCPUs (AMD EPYC).", "r²SCAN single point in VASP, with Bader's charges by critic2 (82 atoms): 233 s on 32 vCPUs (AMD EPYC).", "single points in VASP (r²SCAN, HSE06), 2 runs (79 to 82 atoms): 779 to 1,373 s each on 32 vCPUs (AMD EPYC).", "single points of a free atom or molecule in VASP, in several spin states (r²SCAN, HSE06) (3 atoms): 84 s on 16 vCPUs (AMD EPYC)."]}